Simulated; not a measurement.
{"formula": "Y2Fe2Co15", "space_group": "R-3m", "property": "magnetocrystalline anisotropy and orbital moments", "method": {"name": "r²SCAN with spin–orbit coupling, in the projected form, by second variation, summed by tetrahedra, without the spins' canting", "program": "dft", "known_error": "On 20 ferromagnetic metals in our tests, given their measured structures and orders, it had the measured easy direction for 16 and the anisotropy constant within a factor of two for 10, but another order can reverse its sign. r²SCAN has no unique form for spins that can tilt. On 60 random magnets with small cells, in the DFT code but with smearing, older PAW data and coarser k-meshes, the spin–orbit part in its multicollinear form, which we trust less, differed from the projected form's by a median of 21%, and had the other sign for 6."}, "notes": ["The anisotropy field is 2K/M, the magnetic hardness is √(K/μ₀M²), and the bound on the energy product is for a coercivity as large as that field.", "The anisotropy is for 0 K, and includes the dipolar energy. We haven't tested the orbital moments against measurements.", "An element's sites are numbered as they come in the structure.", "The remaining notes are on the crystal's structure and ground state.", "r²SCAN puts the magnetic metals Cr, Fe and Co too low in energy beside many of their compounds, so one that has been made can seem unstable, most of all where that element is among its competing phases.", "r²SCAN can give a metal moments that are too large, or that the real one lacks, and can choose the wrong order."], "values": {"anisotropy_constant_MJ_per_m3": 0.85, "anisotropy_energy_meV_per_magnetic_atom": 0.075, "easy_axis": "c", "direction_is_clear_of_the_k_point_error": true, "anisotropy_field_T": 1.5, "magnetic_hardness_parameter": 0.7, "bound_on_the_energy_product_kJ_per_m3": 430, "spin_magnetisation_T": 1.47, "orbital_moments_μB": {"spins along c": {"Y": -0.023, "Fe": 0.064, "Co1": 0.078, "Co2": 0.098, "Co3": 0.093}, "spins along a": {"Y": -0.02, "Fe": 0.061, "Co1": 0.077, "Co2": 0.087, "Co3": 0.091}}}, "structure": {"cell": {"a": 8.309, "c": 12.107}, "sites": [["Y", "6c", 0, 0, 0.3468], ["Fe", "6c", 0, 0, 0.098], ["Co", "9d", 0.5, 0, 0.5], ["Co", "18f", 0.2869, 0, 0], ["Co", "18h", 0.1662, 0.8338, 0.1799]], "relaxed_in": "r²SCAN", "starting_structure": "a calculated one from the Open Quantum Materials Database"}, "ground_state": {"method": "r²SCAN", "program": "dft", "energy_above_hull_meV_per_atom": 18, "magnetic_order": "ferromagnetic"}, "notes_on_the_results": {"notes": ["Spin–orbit coupling is added to the collinear state by second variation. In r²SCAN the spin moments within atomic spheres are Y −0.27, Fe 2.93, Co1 1.88, Co2 1.89, Co3 1.86 μB. The magnetic atoms are taken to be those of Fe, Co1, Co2 and Co3.", "The easy axis is c. Spins at right angles to it, along a, cost 0.075 meV per magnetic atom more, so K = 0.85 MJ/m³, to within about 0.04 from the k-points and how they are summed.", "In meV per magnetic atom, the energy along a less that along c is made of +0.080 from spin–orbit coupling in second variation with smearing, −0.007 from removing the smearing and +0.002 from the dipolar fields between the atoms (without a sample's shape). Half the change in each element's spin–orbit energy is Y +0.000, Fe +0.002, Co +0.079. That splits what two elements cause together equally between them, and would add up to the first part if second order were exact.", "Orbital moments are means over a site's atoms, projected on orthogonalised (Löwdin) atomic orbitals, in second variation, and positive where parallel to the atom's spin.", "The dipolar part is summed over the spin density of the run without spin–orbit coupling. It leaves out each atom's field on itself, taking an atom to be all the points that lie nearest to it.", "In its projected form, r²SCAN sees the spin density only along the direction that is being tested, so a tilt of the spins away from that direction has no exchange field. Symmetry lets the spins cant when they lie along some of these directions. The projected form leaves out the energy of that canting, which can exceed the whole anisotropy, and reverse its sign.", "The finest k-mesh has 1,400 points. The directions' energies are summed on it by tetrahedra, which have no smearing but converge more slowly with the k-mesh. The density, the spin and orbital moments and the elements' shares have a Gaussian smearing of 0.1 eV. The PAW data and the cutoff, of 561 eV, are the defaults of the DFT code."]}, "run_times": {"this_property": ["r²SCAN single point (19 atoms, 175 k-points, spin-polarised): 38 s on 8 vCPUs (Intel Xeon).", "NumPy and SciPy, dipolar sum over the spin density: 12 s on 8 vCPUs (Intel Xeon).", "r²SCAN single point with force-theorem magnetic anisotropy, continued from the converged state (19 atoms, 175 k-points, 1,400-point k-mesh for the non-self-consistent bands, spin-polarised): 6.3 min on 8 vCPUs (Intel Xeon).", "Together these used 57 vCPU-minutes."]}}